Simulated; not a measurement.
{"material": "amorphous SiO₂/largely crystalline HfO₂ with an oxide layer of 50% La and 50% Nb", "family": "dipole layers between amorphous silica and largely crystalline hafnia", "design": {"dopant": "La", "codopant": "Nb", "share": 50}, "added_cations_1e14_per_cm2": {"La": 3.63, "Nb": 3.63}, "method": "Learned potentials made this structure. NEP89 quenched the two films, and PET-MAD relaxed them, and then, with every mass set to 25 u, melted the middle of the stack at 5000 K, held it at 3200 K for 4.5 ps, cooled it to 1400 K in 9 ps and then to 100 K, and relaxed it. r²SCAN at 500 eV (PAW, Γ point, dipole correction) then relaxed it for up to 12 steps, towards 0.12 eV/Å. Atoms tagged 0 stayed where the potentials put them, and those tagged 2 moved as one body. The undoped stacks' and crystalline oxides' values were calculated beforehand in the DFT code, with the same PAW files. A threshold shift is the vacuum step of a blank, which is the same stack with a layer of HfO₂, less this stack's.", "check_against_measurements": "This method missed its check: for six elements, differences between mean shifts were 0.32 V off, where 0.25 was allowed and predicting no change gives 0.44. That supports a large change's direction, and not its size. The other quantities are unchecked. No measured shift was compared for Nb.", "limits": "There is no silicon channel, gate metal or fixed charge, and the layer was put at the interface by hand. The potentials have no explicit long-range electrostatics. PET-MAD's energies favour large dipoles more than r²SCAN's do, so it probably exaggerates differences between layers. The slab's free faces can set its gap. The melt's height is fixed by an assumed volume for each oxide, which the added thickness mostly repeats.", "note": "This is one small glass. Its step scatters from glass to glass by 0.6 to 1.2 V, depending on the layer, so only the mean of many is a prediction. A state's shares are as the DFT code divides it among the atoms, and another division would give other shares.", "zero_of_the_shifts": "The blank only adds HfO₂ to HfO₂, which should shift nothing, yet its vacuum step lies 0.26 ± 0.05 V from that of the stack with no layer, for an unknown cause. So the zero of these shifts is unsure by about that much, and those from the blank were mostly more negative than the measured ones.", "threshold_shift_of_all_cells_V": {"mean": -0.347, "standard_error": 0.067, "cells": 127, "mean_from_the_stack_with_no_layer": -0.077}, "r2SCAN": {"vacuum_step_hafnia_less_silica_eV": -1.392, "slab_gap_eV": 3.315, "highest_filled_state_shares": {"Si": 0.01, "O": 0.95, "Hf": 0.03, "Nb": 0.0, "La": 0.01}, "lowest_empty_state_shares": {"Si": 0.0, "O": 0.33, "Hf": 0.04, "Nb": 0.62, "La": 0.0}, "threshold_shift_V": 0.125, "largest_force_left_eV_per_angstrom": 0.081, "dopants": {"La": {"effective_coordination_number": 4.71, "oxygen_bond_angstrom": 2.389, "share_of_its_oxygens_on_Si": 0.37, "share_of_its_oxygens_on_Hf": 0.58}, "Nb": {"effective_coordination_number": 4.79, "oxygen_bond_angstrom": 1.92, "share_of_its_oxygens_on_Si": 0.22, "share_of_its_oxygens_on_Hf": 0.61}}, "Si_O_Si_bridges": 42, "oxygens_on_one_Si": 12, "O_O_bonds": 0}, "structure_from_the_learned_potentials": {"cell_angstrom": [10.5, 10.5, 30.0], "elements": "Si O Si O O O O O O Si O O Si O O O Si O O O Si O O O Si O O O O O Si O Si Si Si Si Si Si O O O O O Si Si O O O Si O O Si O Si Si O O Si O Si O O O O Si O O O O O Si O O O O Hf O O O O Hf O O Hf O Hf Hf O O O O O Hf O Hf O Hf O Hf Hf Hf O Hf O Hf O Hf O Hf O O Hf O O Hf O Hf O O O O O O Hf Hf Hf Hf O O O O Hf O O O O O O O O O Hf O O Nb La O La Nb O O O O O La O O O O O O O Nb La O O O Nb", "tags": "110101100111101110000000111110101111000111001001001010011001101110010001122221121222121211112112111212122211222112112211121112211222222211112212111111111111111111111111", "positions_angstrom": [[3.501, 5.281, 14.509], [5.107, 4.869, 14.571], [9.562, 9.841, 6.642], [7.145, 5.76, 13.143], [8.583, 8.67, 6.034], [5.302, 5.014, 11.816], [6.462, 2.946, 13.185], [3.155, 3.699, 8.197], [9.185, 4.072, 5.937], [1.787, 2.93, 13.746], [10.223, 10.257, 11.828], [0.107, 7.98, 12.31], [7.588, 8.101, 9.872], [2.905, 9.26, 7.93], [3.982, 8.902, 10.279], [5.644, 3.575, 9.682], [2.688, 9.571, 9.555], [1.441, 1.63, 7.633], [7.373, 2.01, 6.117], [2.531, 6.176, 7.647], [7.741, 3.559, 6.568], [5.068, 5.57, 7.927], [2.299, 7.861, 5.706], [6.284, 1.317, 8.388], [0.189, 9.385, 13.214], [1.404, 2.863, 9.948], [9.149, 8.463, 10.067], [3.753, 2.816, 11.196], [8.895, 1.581, 14.779], [8.574, 0.166, 7.659], [9.307, 0.175, 15.557], [7.752, 3.458, 8.224], [5.192, 9.056, 11.356], [6.854, 2.581, 9.283], [4.551, 4.12, 10.714], [6.502, 4.399, 13.854], [7.122, 0.737, 7.132], [2.515, 6.272, 6.029], [0.587, 4.054, 7.653], [5.078, 10.238, 12.425], [0.239, 3.57, 13.968], [3.588, 5.3, 10.079], [2.121, 0.061, 5.729], [1.067, 1.28, 6.064], [6.263, 6.327, 11.905], [4.037, 5.784, 5.552], [10.129, 0.573, 5.729], [1.272, 8.886, 9.997], [3.575, 5.255, 8.481], [0.416, 9.106, 7.154], [3.301, 6.843, 14.293], [7.108, 8.424, 6.733], [5.326, 7.626, 12.154], [5.492, 5.781, 6.366], [1.964, 9.177, 6.604], [6.65, 9.255, 10.577], [8.084, 10.301, 16.503], [1.657, 3.068, 8.369], [7.347, 8.009, 8.292], [2.365, 2.006, 10.944], [7.189, 6.7, 10.617], [6.373, 9.893, 6.574], [2.747, 4.221, 13.492], [1.698, 1.984, 12.419], [10.447, 8.867, 10.924], [0.985, 2.749, 5.355], [1.237, 5.369, 5.481], [7.563, 1.991, 10.589], [6.233, 7.219, 6.1], [6.572, 4.59, 6.04], [0.334, 4.105, 6.052], [2.638, 0.594, 10.175], [6.134, 6.718, 19.154], [2.349, 8.181, 22.825], [0.586, 3.248, 24.64], [4.098, 7.068, 23.111], [5.844, 5.661, 22.626], [0.615, 1.727, 21.042], [4.081, 6.861, 20.983], [7.602, 0.441, 24.577], [6.115, 0.088, 20.491], [4.094, 3.252, 24.638], [0.592, 0.439, 24.582], [4.092, 1.817, 23.113], [7.849, 6.772, 21.011], [0.598, 7.065, 23.118], [9.522, 5.559, 20.597], [7.59, 3.25, 24.636], [6.316, 9.32, 18.783], [0.013, 2.756, 16.693], [9.594, 9.07, 18.98], [6.875, 4.135, 19.86], [9.34, 4.4, 24.213], [7.788, 9.519, 20.806], [7.908, 8.02, 19.301], [2.336, 0.404, 22.628], [2.5, 10.196, 20.601], [1.326, 6.097, 18.225], [0.214, 4.485, 17.986], [2.34, 4.4, 24.213], [4.546, 8.082, 18.879], [5.842, 2.932, 22.818], [9.64, 0.005, 20.55], [4.09, 5.691, 24.579], [0.588, 1.814, 23.111], [4.104, 8.5, 24.64], [1.854, 1.26, 16.882], [0.504, 6.869, 20.969], [5.843, 4.401, 24.207], [7.598, 8.5, 24.638], [5.848, 8.184, 22.816], [3.534, 4.415, 17.668], [1.0, 4.502, 20.315], [9.341, 5.66, 22.632], [2.266, 6.186, 20.15], [5.415, 4.046, 17.167], [9.351, 9.653, 24.209], [9.352, 8.182, 22.824], [2.832, 4.884, 15.951], [3.742, 1.586, 20.966], [0.725, 9.521, 21.015], [0.603, 8.497, 24.645], [5.664, 0.649, 15.974], [5.481, 5.355, 20.51], [2.172, 2.712, 20.221], [7.593, 1.816, 23.107], [5.851, 9.65, 24.208], [3.702, 4.308, 20.074], [3.806, 6.214, 18.473], [5.845, 0.408, 22.626], [7.589, 5.693, 24.585], [7.598, 7.067, 23.112], [4.095, 0.441, 24.581], [2.339, 2.928, 22.828], [9.346, 0.407, 22.621], [2.334, 5.656, 22.63], [9.342, 3.854, 19.33], [4.431, 9.498, 20.477], [2.49, 8.338, 19.339], [9.104, 6.322, 18.789], [0.592, 5.689, 24.59], [2.349, 9.65, 24.213], [7.589, 7.722, 17.114], [9.34, 2.935, 22.82], [9.459, 3.395, 15.294], [7.196, 0.987, 12.505], [6.074, 1.46, 18.923], [0.874, 8.503, 17.637], [7.944, 2.516, 19.233], [9.481, 9.609, 14.307], [7.594, 2.782, 17.345], [7.644, 4.202, 15.048], [6.288, 8.775, 14.702], [4.749, 8.465, 16.911], [7.326, 5.436, 17.179], [1.619, 9.605, 13.831], [2.008, 0.856, 19.034], [3.814, 2.167, 17.324], [7.548, 1.644, 20.976], [1.868, 3.288, 18.223], [9.252, 1.25, 19.002], [0.128, 0.147, 16.466], [6.529, 9.147, 16.402], [3.686, 9.051, 14.576], [2.54, 9.94, 16.658], [9.6, 5.049, 16.396], [2.147, 2.034, 15.031], [5.663, 2.03, 17.158]]}, "structure_after_r2SCAN": {"cell_angstrom": [10.5, 10.5, 30.0], "elements": "Si O Si O O O O O O Si O O Si O O O Si O O O Si O O O Si O O O O O Si O Si Si Si Si Si Si O O O O O Si Si O O O Si O O Si O Si Si O O Si O Si O O O O Si O O O O O Si O O O O Hf O O O O Hf O O Hf O Hf Hf O O O O O Hf O Hf O Hf O Hf Hf Hf O Hf O Hf O Hf O Hf O O Hf O O Hf O Hf O O O O O O Hf Hf Hf Hf O O O O Hf O O O O O O O O O Hf O O Nb La O La Nb O O O O O La O O O O O O O Nb La O O O Nb", "tags": "110101100111101110000000111110101111000111001001001010011001101110010001122221121222121211112112111212122211222112112211121112211222222211112212111111111111111111111111", "positions_angstrom": [[3.811, 5.124, 14.551], [5.416, 4.734, 14.638], [9.562, 9.841, 6.642], [7.299, 5.692, 13.081], [8.583, 8.67, 6.034], [5.348, 4.983, 11.832], [6.748, 2.888, 13.176], [3.155, 3.699, 8.197], [9.185, 4.072, 5.937], [2.073, 2.8, 13.78], [10.355, 10.128, 11.85], [0.23, 7.844, 12.297], [7.676, 8.037, 9.859], [2.905, 9.26, 7.93], [4.098, 8.901, 10.26], [5.696, 3.59, 9.687], [2.763, 9.533, 9.561], [1.441, 1.63, 7.633], [7.373, 2.01, 6.117], [2.531, 6.176, 7.647], [7.741, 3.559, 6.568], [5.068, 5.57, 7.927], [2.299, 7.861, 5.706], [6.284, 1.317, 8.388], [0.406, 9.238, 13.205], [1.425, 2.826, 9.953], [9.248, 8.362, 10.054], [3.804, 2.793, 11.128], [9.246, 1.466, 14.828], [8.574, 0.166, 7.659], [9.607, 0.045, 15.596], [7.752, 3.458, 8.224], [5.31, 9.014, 11.342], [6.872, 2.574, 9.274], [4.591, 4.123, 10.71], [6.796, 4.324, 13.872], [7.122, 0.737, 7.132], [2.515, 6.272, 6.029], [0.587, 4.054, 7.653], [5.233, 10.178, 12.437], [0.572, 3.509, 14.047], [3.621, 5.299, 10.079], [2.121, 0.061, 5.729], [1.067, 1.28, 6.064], [6.353, 6.258, 11.89], [4.037, 5.784, 5.552], [10.129, 0.573, 5.729], [1.38, 8.797, 10.017], [3.575, 5.255, 8.481], [0.416, 9.106, 7.154], [3.603, 6.682, 14.315], [7.108, 8.424, 6.733], [5.436, 7.583, 12.14], [5.492, 5.781, 6.366], [1.964, 9.177, 6.604], [6.782, 9.21, 10.59], [8.364, 10.164, 16.514], [1.657, 3.068, 8.369], [7.347, 8.009, 8.292], [2.425, 1.969, 10.919], [7.253, 6.634, 10.578], [6.373, 9.893, 6.574], [3.084, 4.05, 13.534], [1.852, 1.905, 12.432], [10.546, 8.743, 10.928], [0.985, 2.749, 5.355], [1.237, 5.369, 5.481], [7.63, 1.961, 10.537], [6.233, 7.219, 6.1], [6.572, 4.59, 6.04], [0.334, 4.105, 6.052], [2.687, 0.558, 10.151], [6.492, 6.585, 19.189], [2.677, 7.993, 22.87], [0.914, 3.06, 24.685], [4.426, 6.879, 23.156], [6.172, 5.473, 22.67], [0.954, 1.546, 21.082], [4.406, 6.693, 21.044], [7.93, 0.253, 24.621], [6.432, -0.076, 20.522], [4.422, 3.064, 24.683], [0.92, 0.25, 24.627], [4.42, 1.628, 23.158], [8.169, 6.6, 21.054], [0.926, 6.876, 23.163], [9.843, 5.398, 20.642], [7.918, 3.062, 24.68], [6.634, 9.176, 18.816], [0.342, 2.629, 16.724], [9.912, 8.944, 19.01], [7.171, 3.963, 19.91], [9.668, 4.212, 24.258], [8.107, 9.35, 20.848], [8.24, 7.873, 19.348], [2.664, 0.216, 22.673], [2.829, 10.017, 20.637], [1.727, 5.89, 18.257], [0.543, 4.314, 18.046], [2.668, 4.211, 24.258], [4.883, 7.924, 18.909], [6.17, 2.744, 22.863], [9.963, -0.148, 20.588], [4.418, 5.503, 24.624], [0.916, 1.626, 23.156], [4.432, 8.311, 24.684], [2.157, 1.098, 16.897], [0.838, 6.685, 21.021], [6.171, 4.213, 24.252], [7.926, 8.312, 24.682], [6.176, 7.996, 22.861], [3.836, 4.254, 17.71], [1.298, 4.325, 20.332], [9.669, 5.472, 22.677], [2.6, 5.998, 20.208], [5.723, 3.904, 17.236], [9.679, 9.464, 24.254], [9.679, 7.994, 22.869], [3.147, 4.735, 15.995], [4.069, 1.4, 21.004], [1.044, 9.359, 21.045], [0.931, 8.309, 24.69], [5.933, 0.467, 16.055], [5.794, 5.214, 20.528], [2.502, 2.535, 20.253], [7.921, 1.628, 23.152], [6.179, 9.461, 24.253], [3.991, 4.131, 20.153], [4.213, 6.007, 18.588], [6.173, 0.219, 22.67], [7.917, 5.505, 24.63], [7.926, 6.879, 23.157], [4.422, 0.253, 24.626], [2.667, 2.74, 22.873], [9.674, 0.219, 22.666], [2.662, 5.468, 22.674], [9.621, 3.717, 19.358], [4.764, 9.315, 20.53], [2.823, 8.163, 19.369], [9.478, 6.204, 18.843], [0.92, 5.501, 24.635], [2.677, 9.462, 24.258], [7.909, 7.58, 17.145], [9.668, 2.746, 22.864], [9.771, 3.286, 15.335], [7.371, 0.905, 12.425], [6.38, 1.313, 18.96], [1.175, 8.32, 17.691], [8.245, 2.356, 19.266], [9.776, 9.458, 14.371], [7.895, 2.632, 17.369], [7.98, 4.156, 15.022], [6.584, 8.64, 14.706], [5.059, 8.283, 16.941], [7.642, 5.285, 17.239], [1.88, 9.434, 13.721], [2.353, 0.663, 19.054], [4.122, 2.028, 17.337], [7.876, 1.471, 21.015], [2.186, 3.102, 18.267], [9.577, 1.118, 19.046], [0.412, 0.019, 16.526], [6.829, 8.986, 16.413], [3.949, 8.904, 14.563], [2.825, 9.772, 16.626], [9.902, 4.9, 16.482], [2.439, 1.865, 15.034], [5.97, 1.88, 17.195]]}, "run_times": ["melt and quench of 2 cells with the learned potential PET-MAD, 64 runs (168 atoms): 2,417 to 5,120 s each on 4 vCPUs (AMD EPYC, Intel Xeon).", "r²SCAN relaxation, 127 runs (168 atoms): 125 to 1,059 s each on 16 vCPUs (AMD EPYC, Intel Xeon).", "HSE06 single point, 4 runs (168 atoms): 414 to 1,059 s each on 16 vCPUs (AMD EPYC, Intel Xeon)."]}